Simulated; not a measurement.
{"formula": "Y2Si2O7", "space_group": "Pnma", "property": "surface energy and band edges", "of": {"face": "(2 1 0)", "termination": "O, with O at 0.33 Å and O at 0.70 Å beneath it as cut"}, "method": {"name": "r²SCAN on a slab, with HSE06 for the band edges that are marked so", "program": "dft", "known_error": "In our tests on ten faces, ionisation energies were on average 0.4 eV off in HSE06 and 0.8 in r²SCAN, and up to 1.1 and 1.7 too low (MgO), and seven faces' affinities 0.3 and 0.4 eV off on average, and up to 0.9 and 1.2; the surface energy is untested."}, "notes": ["The band edges are the crystal's own, and leave out the face's states in the gap.", "The cut isn't flat, but goes round some atoms.", "The cut breaks 11.2 Y–O (2.22 to 2.34 Å) bonds per nm², for the two new faces together.", "The slab is bare and stoichiometric. A learned potential (PET-OMat) chose its cut and starting positions, from which r²SCAN relaxed it, with its middle held. A reconstruction may have been missed.", "The remaining notes are on the crystal's structure and ground state.", "The gap in r²SCAN is typically 20 to 30% too narrow, by our tests."], "caution": "Some of these results are doubtful; see the notes after them.", "structure": {"cell": {"a": 13.68, "b": 8.154, "c": 5.032}, "sites": [["Y", "8d", 0.1255, 0.0096, 0.1605], ["Si", "4c", 0.1812, 0.25, 0.6222], ["Si", "4c", 0.4595, 0.25, 0.1246], ["O", "4c", 0.0797, 0.25, 0.4391], ["O", "4c", 0.1552, 0.25, 0.9336], ["O", "4c", 0.3995, 0.25, 0.8482], ["O", "8d", 0.0476, 0.5812, 0.7913], ["O", "8d", 0.2328, 0.0858, 0.5115]], "relaxed_in": "r²SCAN", "starting_structure": "a calculated one from the Materials Project", "slab": {"atoms": 132, "thickness_A": 15.7, "surface_cell": {"a": 5.03, "b": 21.29, "gamma": 90.0}}}, "values": {"surface_energy_J_per_m2": 1.2, "ionisation_energy_eV": 8.04, "electron_affinity_eV": 2.09, "ionisation_energy_hse06_eV": 8.87, "electron_affinity_hse06_eV": 1.84, "gap_at_face_eV": 4.77, "filled_surface_states_above_valence_top_eV": 0.61, "empty_surface_states_below_conduction_bottom_eV": 0.58, "tensile_surface_stress_averaged_over_directions_N_per_m": 0.2, "outer_atoms_move_out_from_slab_middle_A": {"O": -0.14}}, "ground_state": {"method": "r²SCAN", "program": "dft", "energy_above_hull_meV_per_atom": 5, "magnetic_order": "none"}, "notes_on_the_results": {"notes": ["The surface stress isn't converged with thickness: a thinner slab gives -0.1 N/m.", "The remaining notes are on the crystal's structure and ground state.", "The crystal lies 5 meV per atom above another structure of this formula, a measured one (COD 2013549) in space group C2/m."]}, "run_times": {"this_property": ["The learned potential PET-OMat, first guess at the structure, which DFT may not use (44 atoms): 21 s on 4 vCPUs (AMD EPYC).", "The learned potential PET-OMat, screening and relaxations of candidate slabs, 4 runs: from 2.0 min (at most 128 atoms, 1 face) to 11 min (at most 200 atoms, 8 faces) on 16 vCPUs (Intel Xeon), summing to 19 min.", "r²SCAN relaxation in a fixed cell, 6 runs (cell with vacuum): from 14 s (44 atoms, 8 k-points, 6 steps) to 77 s (132 atoms, 4 k-points, 7 steps) on 16 vCPUs, summing to 4.7 min.", "r²SCAN single point, 5 runs (44 atoms): from 21 s (20 k-points) to 41 s (12 k-points, cell with vacuum) on 4 vCPUs (Intel Xeon), summing to 2.6 min.", "r²SCAN single point, 7 runs (cell with vacuum): from 11 s (88 atoms, 3 k-points) to 1.9 min (132 atoms, 4 k-points) on 16 vCPUs (Intel Xeon), summing to 5.1 min.", "r²SCAN single point with band energies, 3 runs (cell with vacuum): from 98 s (88 atoms, 12 k-points, bands at 22 k-points) to 2.1 min (132 atoms, 4 k-points, bands at 13 k-points) on 16 vCPUs (Intel Xeon), summing to 5.8 min.", "r²SCAN single point with band energies (44 atoms, 18 k-points, bands at 1 k-point): 28 s on 4 vCPUs (Intel Xeon).", "HSE06 single point with band energies (44 atoms, 18 k-points, bands at 1 k-point): 32 s on 32 vCPUs (AMD EPYC).", "HSE06 single point, 3 runs (cell with vacuum): from 38 s to 3.5 min (both of those: 88 atoms, 3 k-points) on 16 vCPUs, summing to 5.3 min.", "Together these used 11 vCPU-hours.", "These runs were for 3 cuts of its faces together."]}}